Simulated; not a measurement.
{"material": "amorphous LuTaO₄ on GaN", "family": "amorphous insulators on GaN and silicon carbide", "design": {"channel": "GaN", "host": "Lu", "guest": "Ta", "share": 0.5, "nitrogen": 0}, "what": "one periodic stack of amorphous LuTaO₄ and GaN(0001), with two interfaces", "formula": "Ga120Lu17Ta17H18N120O77", "method": "Quenched from the melt with the learned potential PET-MAD, and partly relaxed in r²SCAN with the channel's inner planes held. The barriers use this stack's line-up, HSE06 edges for the channel, and dielectric-dependent PBE0 edges for the vibrating glass. The channel is two mirrored halves, whose backs are capped with hydrogen and face each other across a gap.", "check_against_measurements": {"summary": "Barriers for holes were compared with 18 photoemission values from three groups, mostly of simple oxides on GaN. A change of insulator within one group's values was 0.63 eV off, against 1.03 eV for predicting no change, but among the metal oxides alone it was hardly better than predicting no change. Barriers for electrons failed the same check (1.6 eV off, no better than no change), and oxynitrides, the interface's own dipole and the other properties are unchecked.", "properties": {"barrier for holes": {"bar": "missed, with an error in a change of 0.63 eV, where 0.5 was allowed and predicting no change gives 1.03", "least_change_taken_as_resolved": "0.65 eV"}}, "failed": {"barrier for electrons": "an error in a change of 1.63 eV, against a bar of 0.50 and 1.60 for predicting no change"}}, "known_limit": "Against 12 measured cases on GaN and SiC, ten of this method's conduction edges were within about 0.8 eV, as often high as low. MgO's was about 3 eV too low, and that of an oxide of Al and Ti 1.5 eV too high. So a change in the barrier for electrons between insulators was no better than predicting none.", "caveats": ["By our own rule, a cell is partly crystallised if its cations' strongest Bragg peak is over half a perfect crystal's. Glassy ones have 0.15 to 0.4 of it, and some lie between.", "The hybrid's gaps of these glasses can miss those of real films by about 2 eV either way. Silica's is 9.9 eV against a measured 8.9 (Afanas'ev and Stesmans, 2000), and MgO's barriers on GaN are 2.3 eV for holes and 0.1 for electrons, against a measured 1.2 and 2.8 (Supardan and colleagues, 2019)."], "against_photoemission": "This very pair wasn't compared. In the check's Ta₂O₅ on GaN, the insulator's conduction edge over the channel's valence edge is 0.78 eV above one group's measured value, and the barrier for holes is 0.44 eV above one group's measured value. This design may miss by another amount.", "quench_ps": 13.8, "partly_crystallised": false, "strongest_bragg_peak_of_the_cations": 0.235, "barriers_ev": {"electrons": 1.541, "holes": 1.274}, "r2scan_gap_at_one_k_point_ev": 2.318, "largest_force_left_ev_angstrom": 0.466, "structure_from_learned_potential": {"lattice_angstrom": [[9.567, 5.524, 0.0], [-9.567, 5.524, 0.0], [0.0, 0.0, 44.727]], "sites_fractional": [["Ga", 0.9994, 0.4943, 0.6264], ["Ga", 0.1652, 0.8325, 0.6257], ["Ga", 0.0041, 0.0016, 0.6272], ["Ga", 0.1667, 0.3314, 0.6281], ["Ga", 0.3307, 0.6671, 0.6265], ["Ga", 0.3368, 0.1674, 0.6273], ["Ga", 0.5023, 0.5019, 0.6258], ["Ga", 0.6674, 0.8304, 0.6249], ["Ga", 0.4983, 0.9986, 0.6281], ["Ga", 0.6715, 0.3356, 0.6275], ["Ga", 0.8382, 0.6657, 0.628], ["Ga", 0.8341, 0.1626, 0.6259], ["N", 0.1636, 0.6636, 0.6129], ["N", 0.3343, 0.9994, 0.6127], ["N", 0.1702, 0.1684, 0.6131], ["N", 0.3317, 0.5002, 0.6135], ["N", 0.499, 0.8333, 0.6129], ["N", 0.504, 0.3341, 0.613], ["N", 0.672, 0.6651, 0.6123], ["N", 0.8356, 0.998, 0.6122], ["N", 0.6658, 0.1647, 0.6144], ["N", 0.836, 0.4991, 0.6125], ["N", 0.0, 0.8334, 0.6128], ["N", 0.0006, 0.3297, 0.6122], ["Ga", 0.166, 0.666, 0.569], ["Ga", 0.3338, 0.0003, 0.5692], ["Ga", 0.1672, 0.1671, 0.5695], ["Ga", 0.3326, 0.4997, 0.5694], ["Ga", 0.4997, 0.8336, 0.5691], ["Ga", 0.5006, 0.3332, 0.5694], ["Ga", 0.6679, 0.6662, 0.5689], ["Ga", 0.8342, 0.9999, 0.5689], ["Ga", 0.6662, 0.1664, 0.5697], ["Ga", 0.8336, 0.5001, 0.5691], ["Ga", 0.9994, 0.8332, 0.5692], ["Ga", 0.0005, 0.333, 0.569], ["N", 0.0, 0.5, 0.5549], ["N", 0.1667, 0.8333, 0.5549], ["N", 0.0, 0.0, 0.5549], ["N", 0.1667, 0.3333, 0.5549], ["N", 0.3333, 0.6667, 0.5549], ["N", 0.3333, 0.1667, 0.5549], ["N", 0.5, 0.5, 0.5549], ["N", 0.6667, 0.8333, 0.5549], ["N", 0.5, 0.0, 0.5549], ["N", 0.6667, 0.3333, 0.5549], ["N", 0.8333, 0.6667, 0.5549], ["N", 0.8333, 0.1667, 0.5549], ["Ga", 0.0, 0.5, 0.5112], ["Ga", 0.1667, 0.8333, 0.5112], ["Ga", 0.0, 0.0, 0.5112], ["Ga", 0.1667, 0.3333, 0.5112], ["Ga", 0.3333, 0.6667, 0.5112], ["Ga", 0.3333, 0.1667, 0.5112], ["Ga", 0.5, 0.5, 0.5112], ["Ga", 0.6667, 0.8333, 0.5112], ["Ga", 0.5, 0.0, 0.5112], ["Ga", 0.6667, 0.3333, 0.5112], ["Ga", 0.8333, 0.6667, 0.5112], ["Ga", 0.8333, 0.1667, 0.5112], ["N", 0.1667, 0.6667, 0.4969], ["N", 0.3333, 1.0, 0.4969], ["N", 0.1667, 0.1667, 0.4969], ["N", 0.3333, 0.5, 0.4969], ["N", 0.5, 0.8333, 0.4969], ["N", 0.5, 0.3333, 0.4969], ["N", 0.6667, 0.6667, 0.4969], ["N", 0.8333, 1.0, 0.4969], ["N", 0.6667, 0.1667, 0.4969], ["N", 0.8333, 0.5, 0.4969], ["N", 0.0, 0.8333, 0.4969], ["N", 1.0, 0.3333, 0.4969], ["Ga", 0.1667, 0.6667, 0.4531], ["Ga", 0.3333, 1.0, 0.4531], ["Ga", 0.1667, 0.1667, 0.4531], ["Ga", 0.3333, 0.5, 0.4531], ["Ga", 0.5, 0.8333, 0.4531], ["Ga", 0.5, 0.3333, 0.4531], ["Ga", 0.6667, 0.6667, 0.4531], ["Ga", 0.8333, 1.0, 0.4531], ["Ga", 0.6667, 0.1667, 0.4531], ["Ga", 0.8333, 0.5, 0.4531], ["Ga", 0.0, 0.8333, 0.4531], ["Ga", 1.0, 0.3333, 0.4531], ["N", 0.0, 0.5, 0.4388], ["N", 0.1667, 0.8333, 0.4388], ["N", 0.0, 0.0, 0.4388], ["N", 0.1667, 0.3333, 0.4388], ["N", 0.3333, 0.6667, 0.4388], ["N", 0.3333, 0.1667, 0.4388], ["N", 0.5, 0.5, 0.4388], ["N", 0.6667, 0.8333, 0.4388], ["N", 0.5, 0.0, 0.4388], ["N", 0.6667, 0.3333, 0.4388], ["N", 0.8333, 0.6667, 0.4388], ["N", 0.8333, 0.1667, 0.4388], ["Ga", 0.0, 0.5, 0.395], ["Ga", 0.1667, 0.8333, 0.395], ["Ga", 0.0, 0.0, 0.395], ["Ga", 0.1667, 0.3333, 0.395], ["Ga", 0.3333, 0.6667, 0.395], ["Ga", 0.3333, 0.1667, 0.395], ["Ga", 0.5, 0.5, 0.395], ["Ga", 0.6667, 0.8333, 0.395], ["Ga", 0.5, 0.0, 0.395], ["Ga", 0.6667, 0.3333, 0.395], ["Ga", 0.8333, 0.6667, 0.395], ["Ga", 0.8333, 0.1667, 0.395], ["N", 0.1667, 0.6667, 0.3807], ["N", 0.3333, 1.0, 0.3807], ["N", 0.1667, 0.1667, 0.3807], ["N", 0.3333, 0.5, 0.3807], ["N", 0.5, 0.8333, 0.3807], ["N", 0.5, 0.3333, 0.3807], ["N", 0.6667, 0.6667, 0.3807], ["N", 0.8333, 1.0, 0.3807], ["N", 0.6667, 0.1667, 0.3807], ["N", 0.8333, 0.5, 0.3807], ["N", 0.0, 0.8333, 0.3807], ["N", 1.0, 0.3333, 0.3807], ["H", 0.3333, 1.0, 0.3579], ["H", 0.1667, 0.1667, 0.3579], ["H", 0.3333, 0.5, 0.3579], ["H", 0.5, 0.8333, 0.3579], ["H", 0.6667, 0.6667, 0.3579], ["H", 0.6667, 0.1667, 0.3579], ["H", 0.8333, 0.5, 0.3579], ["H", 0.0, 0.8333, 0.3579], ["H", 1.0, 0.3333, 0.3579], ["Ga", 0.9982, 0.5006, 0.0007], ["Ga", 0.1693, 0.8386, 0.9993], ["Ga", 0.9985, 0.0041, 0.9995], ["Ga", 0.166, 0.337, 0.0025], ["Ga", 0.3331, 0.6698, 0.0011], ["Ga", 0.3344, 0.1703, 0.0012], ["Ga", 0.4982, 0.5028, 0.0013], ["Ga", 0.6657, 0.8341, 0.999], ["Ga", 0.5, 0.0034, 0.0012], ["Ga", 0.6704, 0.3406, 0.0012], ["Ga", 0.8347, 0.6661, 0.9988], ["Ga", 0.8294, 0.1704, 0.9991], ["N", 0.1651, 0.6687, 0.0138], ["N", 0.3325, 0.0026, 0.0152], ["N", 0.1657, 0.1677, 0.0148], ["N", 0.3332, 0.5048, 0.0158], ["N", 0.501, 0.8362, 0.0145], ["N", 0.5021, 0.3385, 0.0147], ["N", 0.6704, 0.6695, 0.0136], ["N", 0.8309, 0.0016, 0.0137], ["N", 0.6638, 0.1711, 0.0149], ["N", 0.8355, 0.5041, 0.0152], ["N", 0.9997, 0.8357, 0.0129], ["N", 0.9964, 0.3348, 0.015], ["Ga", 0.1664, 0.667, 0.0578], ["Ga", 0.3331, 0.0001, 0.0583], ["Ga", 0.1663, 0.1662, 0.0582], ["Ga", 0.3335, 0.5008, 0.0588], ["Ga", 0.5007, 0.8338, 0.0581], ["Ga", 0.5005, 0.334, 0.0583], ["Ga", 0.6679, 0.6676, 0.0576], ["Ga", 0.833, 0.0002, 0.0574], ["Ga", 0.6666, 0.1673, 0.0582], ["Ga", 0.8338, 0.5008, 0.0585], ["Ga", 0.0, 0.8337, 0.0572], ["Ga", 0.9989, 0.3332, 0.0582], ["N", 0.0, 0.5, 0.0724], ["N", 0.1667, 0.8333, 0.0724], ["N", 0.0, 0.0, 0.0724], ["N", 0.1667, 0.3333, 0.0724], ["N", 0.3333, 0.6667, 0.0724], ["N", 0.3333, 0.1667, 0.0724], ["N", 0.5, 0.5, 0.0724], ["N", 0.6667, 0.8333, 0.0724], ["N", 0.5, 0.0, 0.0724], ["N", 0.6667, 0.3333, 0.0724], ["N", 0.8333, 0.6667, 0.0724], ["N", 0.8333, 0.1667, 0.0724], ["Ga", 0.0, 0.5, 0.1161], ["Ga", 0.1667, 0.8333, 0.1161], ["Ga", 0.0, 0.0, 0.1161], ["Ga", 0.1667, 0.3333, 0.1161], ["Ga", 0.3333, 0.6667, 0.1161], ["Ga", 0.3333, 0.1667, 0.1161], ["Ga", 0.5, 0.5, 0.1161], ["Ga", 0.6667, 0.8333, 0.1161], ["Ga", 0.5, 0.0, 0.1161], ["Ga", 0.6667, 0.3333, 0.1161], ["Ga", 0.8333, 0.6667, 0.1161], ["Ga", 0.8333, 0.1667, 0.1161], ["N", 0.1667, 0.6667, 0.1304], ["N", 0.3333, 1.0, 0.1304], ["N", 0.1667, 0.1667, 0.1304], ["N", 0.3333, 0.5, 0.1304], ["N", 0.5, 0.8333, 0.1304], ["N", 0.5, 0.3333, 0.1304], ["N", 0.6667, 0.6667, 0.1304], ["N", 0.8333, 1.0, 0.1304], ["N", 0.6667, 0.1667, 0.1304], ["N", 0.8333, 0.5, 0.1304], ["N", 0.0, 0.8333, 0.1304], ["N", 1.0, 0.3333, 0.1304], ["Ga", 0.1667, 0.6667, 0.1742], ["Ga", 0.3333, 1.0, 0.1742], ["Ga", 0.1667, 0.1667, 0.1742], ["Ga", 0.3333, 0.5, 0.1742], ["Ga", 0.5, 0.8333, 0.1742], ["Ga", 0.5, 0.3333, 0.1742], ["Ga", 0.6667, 0.6667, 0.1742], ["Ga", 0.8333, 1.0, 0.1742], ["Ga", 0.6667, 0.1667, 0.1742], ["Ga", 0.8333, 0.5, 0.1742], ["Ga", 0.0, 0.8333, 0.1742], ["Ga", 1.0, 0.3333, 0.1742], ["N", 0.0, 0.5, 0.1885], ["N", 0.1667, 0.8333, 0.1885], ["N", 0.0, 0.0, 0.1885], ["N", 0.1667, 0.3333, 0.1885], ["N", 0.3333, 0.6667, 0.1885], ["N", 0.3333, 0.1667, 0.1885], ["N", 0.5, 0.5, 0.1885], ["N", 0.6667, 0.8333, 0.1885], ["N", 0.5, 0.0, 0.1885], ["N", 0.6667, 0.3333, 0.1885], ["N", 0.8333, 0.6667, 0.1885], ["N", 0.8333, 0.1667, 0.1885], ["Ga", 0.0, 0.5, 0.2323], ["Ga", 0.1667, 0.8333, 0.2323], ["Ga", 0.0, 0.0, 0.2323], ["Ga", 0.1667, 0.3333, 0.2323], ["Ga", 0.3333, 0.6667, 0.2323], ["Ga", 0.3333, 0.1667, 0.2323], ["Ga", 0.5, 0.5, 0.2323], ["Ga", 0.6667, 0.8333, 0.2323], ["Ga", 0.5, 0.0, 0.2323], ["Ga", 0.6667, 0.3333, 0.2323], ["Ga", 0.8333, 0.6667, 0.2323], ["Ga", 0.8333, 0.1667, 0.2323], ["N", 0.1667, 0.6667, 0.2466], ["N", 0.3333, 1.0, 0.2466], ["N", 0.1667, 0.1667, 0.2466], ["N", 0.3333, 0.5, 0.2466], ["N", 0.5, 0.8333, 0.2466], ["N", 0.5, 0.3333, 0.2466], ["N", 0.6667, 0.6667, 0.2466], ["N", 0.8333, 1.0, 0.2466], ["N", 0.6667, 0.1667, 0.2466], ["N", 0.8333, 0.5, 0.2466], ["N", 0.0, 0.8333, 0.2466], ["N", 1.0, 0.3333, 0.2466], ["H", 0.3333, 1.0, 0.2694], ["H", 0.1667, 0.1667, 0.2694], ["H", 0.3333, 0.5, 0.2694], ["H", 0.5, 0.8333, 0.2694], ["H", 0.6667, 0.6667, 0.2694], ["H", 0.6667, 0.1667, 0.2694], ["H", 0.8333, 0.5, 0.2694], ["H", 0.0, 0.8333, 0.2694], ["H", 1.0, 0.3333, 0.2694], ["O", 0.3171, 0.5175, 0.9123], ["O", 0.1906, 0.2475, 0.8749], ["O", 0.9819, 0.4936, 0.958], ["O", 0.6476, 0.8201, 0.7238], ["Ta", 0.4858, 0.6637, 0.9353], ["O", 0.8559, 0.6499, 0.9569], ["Lu", 0.4929, 0.6717, 0.6929], ["Ta", 0.6028, 0.3273, 0.8684], ["O", 0.6617, 0.8189, 0.6653], ["O", 0.2306, 0.907, 0.7213], ["O", 0.8188, 0.7351, 0.8342], ["Lu", 0.8278, 0.939, 0.694], ["O", 0.1356, 0.394, 0.7263], ["O", 0.1402, 0.3243, 0.6697], ["O", 0.9631, 0.6092, 0.8361], ["Ta", 0.2767, 0.3507, 0.7396], ["Lu", 0.0314, 0.4742, 0.7567], ["O", 0.5814, 0.6344, 0.9034], ["O", 0.4029, 0.8524, 0.8292], ["Ta", 0.3281, 0.6589, 0.8196], ["O", 0.7013, 0.3399, 0.9042], ["Ta", 0.449, 0.3758, 0.8044], ["O", 0.501, 0.9903, 0.7646], ["O", 0.1848, 0.8478, 0.9579], ["O", 0.4414, 0.2828, 0.8989], ["O", 0.3056, 0.3792, 0.7808], ["Lu", 0.3945, 0.4465, 0.8762], ["O", 0.7833, 0.0731, 0.8874], ["O", 0.3939, 0.774, 0.7239], ["O", 0.9683, 0.4747, 0.9003], ["Lu", 0.0443, 0.8883, 0.821], ["O", 0.1991, 0.6144, 0.853], ["O", 0.6296, 0.5237, 0.7984], ["O", 0.7032, 0.0506, 0.8266], ["Ta", 0.981, 0.2993, 0.6913], ["O", 0.9183, 0.708, 0.7805], ["O", 0.0137, 0.218, 0.9146], ["O", 0.8453, 0.1509, 0.6674], ["O", 0.4844, 0.827, 0.9114], ["Lu", 0.8276, 0.2615, 0.8159], ["O", 0.1772, 0.8357, 0.667], ["O", 0.3505, 0.1924, 0.9605], ["O", 0.1669, 0.3464, 0.9624], ["O", 0.9673, 0.2631, 0.7795], ["O", 0.8667, 0.6487, 0.6688], ["Lu", 0.5763, 0.9663, 0.867], ["Lu", 0.8142, 0.0234, 0.9327], ["O", 0.3494, 0.1751, 0.668], ["Lu", 0.2844, 0.0851, 0.873], ["O", 0.9787, 0.2949, 0.8473], ["Lu", 0.1833, 0.0572, 0.6986], ["Ta", 0.3215, 0.8414, 0.6907], ["O", 0.147, 0.0248, 0.9088], ["O", 0.9015, 0.1282, 0.7199], ["O", 0.4774, 0.0038, 0.9601], ["O", 0.9708, 0.8902, 0.7264], ["Ta", 0.9453, 0.1014, 0.7614], ["O", 0.6489, 0.8235, 0.957], ["Lu", 0.186, 0.1949, 0.9346], ["Lu", 0.7478, 0.8917, 0.8145], ["O", 0.34, 0.6916, 0.9589], ["Ta", 0.8414, 0.5027, 0.6948], ["O", 0.3885, 0.531, 0.8323], ["Lu", 0.383, 0.0162, 0.8006], ["Lu", 0.0067, 0.843, 0.9294], ["O", 0.5202, 0.1346, 0.858], ["Ta", 0.844, 0.4959, 0.9317], ["Ta", 0.3423, 0.8564, 0.9326], ["O", 0.5115, 0.7473, 0.7899], ["O", 0.462, 0.2352, 0.7875], ["O", 0.8434, 0.8583, 0.9042], ["O", 0.1209, 0.1498, 0.7436], ["O", 0.2053, 0.5991, 0.7879], ["O", 0.3905, 0.0065, 0.9064], ["O", 0.8899, 0.6452, 0.9002], ["O", 0.7256, 0.373, 0.8341], ["O", 0.6393, 0.8026, 0.8572], ["Ta", 0.5469, 0.8573, 0.7552], ["O", 0.4884, 0.5348, 0.9615], ["O", 0.0134, 0.0026, 0.6684], ["Ta", 0.0553, 0.8066, 0.7471], ["O", 0.434, 0.5044, 0.7242], ["O", 0.117, 0.8363, 0.8663], ["O", 0.1869, 0.7155, 0.9098], ["O", 0.7429, 0.9815, 0.7687], ["O", 0.0125, 0.635, 0.7285], ["Ta", 0.7393, 0.7249, 0.875], ["O", 0.8597, 0.4409, 0.7851], ["O", 0.703, 0.4856, 0.7192], ["O", 0.9552, 0.9816, 0.7904], ["O", 0.9959, 0.0091, 0.9576], ["O", 0.4307, 0.3105, 0.8436], ["O", 0.6889, 0.3602, 0.6694], ["O", 0.8007, 0.1645, 0.9597], ["O", 0.6392, 0.5189, 0.866], ["O", 0.4724, 0.9802, 0.6711], ["O", 0.3482, 0.2413, 0.7229], ["Lu", 0.5138, 0.1963, 0.9357], ["O", 0.2448, 0.0481, 0.8276], ["Ta", 0.9845, 0.1632, 0.8712], ["Ta", 0.0685, 0.6505, 0.8739], ["Ta", 0.8168, 0.5576, 0.8082], ["O", 0.9487, 0.0066, 0.8478], ["O", 0.9774, 0.4537, 0.6678], ["O", 0.4997, 0.5117, 0.6665], ["O", 0.326, 0.6892, 0.6688], ["Lu", 0.5122, 0.3642, 0.6929], ["Lu", 0.11, 0.4409, 0.9287], ["O", 0.8876, 0.3698, 0.7183], ["O", 0.6878, 0.3696, 0.9593], ["O", 0.1774, 0.8885, 0.7802]]}, "structure_after_r2scan": {"lattice_angstrom": [[9.567, 5.524, 0.0], [-9.567, 5.524, 0.0], [0.0, 0.0, 44.727]], "sites_fractional": [["Ga", 0.9988, 0.4928, 0.6271], ["Ga", 0.1667, 0.8314, 0.6251], ["Ga", 0.0022, 0.999, 0.6262], ["Ga", 0.1673, 0.3313, 0.6278], ["Ga", 0.3316, 0.6647, 0.626], ["Ga", 0.3389, 0.167, 0.6262], ["Ga", 0.5034, 0.4996, 0.626], ["Ga", 0.6676, 0.8287, 0.6257], ["Ga", 0.4988, 0.9968, 0.6284], ["Ga", 0.6702, 0.3342, 0.6283], ["Ga", 0.8383, 0.6637, 0.6289], ["Ga", 0.8348, 0.1616, 0.6272], ["N", 0.1635, 0.6615, 0.6128], ["N", 0.336, 0.9982, 0.6122], ["N", 0.1703, 0.1672, 0.613], ["N", 0.3333, 0.4987, 0.6131], ["N", 0.5, 0.8321, 0.6129], ["N", 0.5051, 0.3334, 0.6124], ["N", 0.6728, 0.6642, 0.6126], ["N", 0.8343, 0.9973, 0.6123], ["N", 0.6668, 0.1638, 0.615], ["N", 0.8355, 0.4974, 0.6129], ["N", 0.0, 0.8307, 0.6126], ["N", 0.9999, 0.3283, 0.6124], ["Ga", 0.1657, 0.6655, 0.5691], ["Ga", 0.3342, 0.0001, 0.569], ["Ga", 0.1672, 0.1672, 0.5694], ["Ga", 0.333, 0.4995, 0.5693], ["Ga", 0.5, 0.8338, 0.5693], ["Ga", 0.5011, 0.3335, 0.5692], ["Ga", 0.6683, 0.6663, 0.5693], ["Ga", 0.8337, 1.0, 0.5691], ["Ga", 0.6665, 0.1664, 0.5701], ["Ga", 0.8334, 0.5, 0.5696], ["Ga", 0.9991, 0.8324, 0.5692], ["Ga", 0.0001, 0.3328, 0.5692], ["N", 0.0, 0.5, 0.5549], ["N", 0.1667, 0.8333, 0.5549], ["N", 0.0, 0.0, 0.5549], ["N", 0.1667, 0.3333, 0.5549], ["N", 0.3333, 0.6667, 0.5549], ["N", 0.3333, 0.1667, 0.5549], ["N", 0.5, 0.5, 0.5549], ["N", 0.6667, 0.8333, 0.5549], ["N", 0.5, 0.0, 0.5549], ["N", 0.6667, 0.3333, 0.5549], ["N", 0.8333, 0.6667, 0.5549], ["N", 0.8333, 0.1667, 0.5549], ["Ga", 0.0, 0.5, 0.5112], ["Ga", 0.1667, 0.8333, 0.5112], ["Ga", 0.0, 0.0, 0.5112], ["Ga", 0.1667, 0.3333, 0.5112], ["Ga", 0.3333, 0.6667, 0.5112], ["Ga", 0.3333, 0.1667, 0.5112], ["Ga", 0.5, 0.5, 0.5112], ["Ga", 0.6667, 0.8333, 0.5112], ["Ga", 0.5, 0.0, 0.5112], ["Ga", 0.6667, 0.3333, 0.5112], ["Ga", 0.8333, 0.6667, 0.5112], ["Ga", 0.8333, 0.1667, 0.5112], ["N", 0.1667, 0.6667, 0.4969], ["N", 0.3333, 1.0, 0.4969], ["N", 0.1667, 0.1667, 0.4969], ["N", 0.3333, 0.5, 0.4969], ["N", 0.5, 0.8333, 0.4969], ["N", 0.5, 0.3333, 0.4969], ["N", 0.6667, 0.6667, 0.4969], ["N", 0.8333, 1.0, 0.4969], ["N", 0.6667, 0.1667, 0.4969], ["N", 0.8333, 0.5, 0.4969], ["N", 0.0, 0.8333, 0.4969], ["N", 1.0, 0.3333, 0.4969], ["Ga", 0.1667, 0.6667, 0.4531], ["Ga", 0.3333, 1.0, 0.4531], ["Ga", 0.1667, 0.1667, 0.4531], ["Ga", 0.3333, 0.5, 0.4531], ["Ga", 0.5, 0.8333, 0.4531], ["Ga", 0.5, 0.3333, 0.4531], ["Ga", 0.6667, 0.6667, 0.4531], ["Ga", 0.8333, 1.0, 0.4531], ["Ga", 0.6667, 0.1667, 0.4531], ["Ga", 0.8333, 0.5, 0.4531], ["Ga", 0.0, 0.8333, 0.4531], ["Ga", 1.0, 0.3333, 0.4531], ["N", 0.0, 0.5, 0.4388], ["N", 0.1667, 0.8333, 0.4388], ["N", 0.0, 0.0, 0.4388], ["N", 0.1667, 0.3333, 0.4388], ["N", 0.3333, 0.6667, 0.4388], ["N", 0.3333, 0.1667, 0.4388], ["N", 0.5, 0.5, 0.4388], ["N", 0.6667, 0.8333, 0.4388], ["N", 0.5, 0.0, 0.4388], ["N", 0.6667, 0.3333, 0.4388], ["N", 0.8333, 0.6667, 0.4388], ["N", 0.8333, 0.1667, 0.4388], ["Ga", 0.0, 0.5, 0.395], ["Ga", 0.1667, 0.8333, 0.395], ["Ga", 0.0, 0.0, 0.395], ["Ga", 0.1667, 0.3333, 0.395], ["Ga", 0.3333, 0.6667, 0.395], ["Ga", 0.3333, 0.1667, 0.395], ["Ga", 0.5, 0.5, 0.395], ["Ga", 0.6667, 0.8333, 0.395], ["Ga", 0.5, 0.0, 0.395], ["Ga", 0.6667, 0.3333, 0.395], ["Ga", 0.8333, 0.6667, 0.395], ["Ga", 0.8333, 0.1667, 0.395], ["N", 0.1667, 0.6667, 0.3807], ["N", 0.3333, 1.0, 0.3807], ["N", 0.1667, 0.1667, 0.3807], ["N", 0.3333, 0.5, 0.3807], ["N", 0.5, 0.8333, 0.3807], ["N", 0.5, 0.3333, 0.3807], ["N", 0.6667, 0.6667, 0.3807], ["N", 0.8333, 1.0, 0.3807], ["N", 0.6667, 0.1667, 0.3807], ["N", 0.8333, 0.5, 0.3807], ["N", 0.0, 0.8333, 0.3807], ["N", 1.0, 0.3333, 0.3807], ["H", 0.3333, 1.0, 0.3579], ["H", 0.1667, 0.1667, 0.3579], ["H", 0.3333, 0.5, 0.3579], ["H", 0.5, 0.8333, 0.3579], ["H", 0.6667, 0.6667, 0.3579], ["H", 0.6667, 0.1667, 0.3579], ["H", 0.8333, 0.5, 0.3579], ["H", 0.0, 0.8333, 0.3579], ["H", 1.0, 0.3333, 0.3579], ["Ga", 0.997, 0.5003, 0.0014], ["Ga", 0.1688, 0.8384, 0.9998], ["Ga", 0.9986, 0.0036, 0.9991], ["Ga", 0.1657, 0.3355, 0.0026], ["Ga", 0.3313, 0.6704, 0.0007], ["Ga", 0.334, 0.1706, 0.0005], ["Ga", 0.4972, 0.5034, 0.001], ["Ga", 0.6641, 0.8336, 0.9988], ["Ga", 0.4983, 0.0033, 0.0003], ["Ga", 0.6691, 0.3399, 0.0012], ["Ga", 0.8345, 0.6661, 0.9994], ["Ga", 0.8292, 0.1702, 0.9994], ["N", 0.1645, 0.669, 0.0141], ["N", 0.3326, 0.0035, 0.015], ["N", 0.1656, 0.1665, 0.0148], ["N", 0.3323, 0.5056, 0.0155], ["N", 0.4997, 0.8365, 0.0141], ["N", 0.5011, 0.3388, 0.0144], ["N", 0.6695, 0.6697, 0.0135], ["N", 0.8305, 0.0007, 0.0135], ["N", 0.6625, 0.1702, 0.0147], ["N", 0.8339, 0.5032, 0.0155], ["N", 0.9996, 0.8357, 0.0132], ["N", 0.9967, 0.3346, 0.0151], ["Ga", 0.1665, 0.6671, 0.058], ["Ga", 0.3334, 0.0005, 0.0581], ["Ga", 0.1663, 0.1659, 0.0581], ["Ga", 0.3333, 0.501, 0.0585], ["Ga", 0.5004, 0.834, 0.0578], ["Ga", 0.5002, 0.334, 0.0581], ["Ga", 0.6677, 0.6676, 0.0575], ["Ga", 0.833, 0.0, 0.0573], ["Ga", 0.6661, 0.167, 0.058], ["Ga", 0.8334, 0.5006, 0.0586], ["Ga", 0.9999, 0.8338, 0.0573], ["Ga", 0.999, 0.3331, 0.0583], ["N", 0.0, 0.5, 0.0724], ["N", 0.1667, 0.8333, 0.0724], ["N", 0.0, 0.0, 0.0724], ["N", 0.1667, 0.3333, 0.0724], ["N", 0.3333, 0.6667, 0.0724], ["N", 0.3333, 0.1667, 0.0724], ["N", 0.5, 0.5, 0.0724], ["N", 0.6667, 0.8333, 0.0724], ["N", 0.5, 0.0, 0.0724], ["N", 0.6667, 0.3333, 0.0724], ["N", 0.8333, 0.6667, 0.0724], ["N", 0.8333, 0.1667, 0.0724], ["Ga", 0.0, 0.5, 0.1161], ["Ga", 0.1667, 0.8333, 0.1161], ["Ga", 0.0, 0.0, 0.1161], ["Ga", 0.1667, 0.3333, 0.1161], ["Ga", 0.3333, 0.6667, 0.1161], ["Ga", 0.3333, 0.1667, 0.1161], ["Ga", 0.5, 0.5, 0.1161], ["Ga", 0.6667, 0.8333, 0.1161], ["Ga", 0.5, 0.0, 0.1161], ["Ga", 0.6667, 0.3333, 0.1161], ["Ga", 0.8333, 0.6667, 0.1161], ["Ga", 0.8333, 0.1667, 0.1161], ["N", 0.1667, 0.6667, 0.1304], ["N", 0.3333, 1.0, 0.1304], ["N", 0.1667, 0.1667, 0.1304], ["N", 0.3333, 0.5, 0.1304], ["N", 0.5, 0.8333, 0.1304], ["N", 0.5, 0.3333, 0.1304], ["N", 0.6667, 0.6667, 0.1304], ["N", 0.8333, 1.0, 0.1304], ["N", 0.6667, 0.1667, 0.1304], ["N", 0.8333, 0.5, 0.1304], ["N", 0.0, 0.8333, 0.1304], ["N", 1.0, 0.3333, 0.1304], ["Ga", 0.1667, 0.6667, 0.1742], ["Ga", 0.3333, 1.0, 0.1742], ["Ga", 0.1667, 0.1667, 0.1742], ["Ga", 0.3333, 0.5, 0.1742], ["Ga", 0.5, 0.8333, 0.1742], ["Ga", 0.5, 0.3333, 0.1742], ["Ga", 0.6667, 0.6667, 0.1742], ["Ga", 0.8333, 1.0, 0.1742], ["Ga", 0.6667, 0.1667, 0.1742], ["Ga", 0.8333, 0.5, 0.1742], ["Ga", 0.0, 0.8333, 0.1742], ["Ga", 1.0, 0.3333, 0.1742], ["N", 0.0, 0.5, 0.1885], ["N", 0.1667, 0.8333, 0.1885], ["N", 0.0, 0.0, 0.1885], ["N", 0.1667, 0.3333, 0.1885], ["N", 0.3333, 0.6667, 0.1885], ["N", 0.3333, 0.1667, 0.1885], ["N", 0.5, 0.5, 0.1885], ["N", 0.6667, 0.8333, 0.1885], ["N", 0.5, 0.0, 0.1885], ["N", 0.6667, 0.3333, 0.1885], ["N", 0.8333, 0.6667, 0.1885], ["N", 0.8333, 0.1667, 0.1885], ["Ga", 0.0, 0.5, 0.2323], ["Ga", 0.1667, 0.8333, 0.2323], ["Ga", 0.0, 0.0, 0.2323], ["Ga", 0.1667, 0.3333, 0.2323], ["Ga", 0.3333, 0.6667, 0.2323], ["Ga", 0.3333, 0.1667, 0.2323], ["Ga", 0.5, 0.5, 0.2323], ["Ga", 0.6667, 0.8333, 0.2323], ["Ga", 0.5, 0.0, 0.2323], ["Ga", 0.6667, 0.3333, 0.2323], ["Ga", 0.8333, 0.6667, 0.2323], ["Ga", 0.8333, 0.1667, 0.2323], ["N", 0.1667, 0.6667, 0.2466], ["N", 0.3333, 1.0, 0.2466], ["N", 0.1667, 0.1667, 0.2466], ["N", 0.3333, 0.5, 0.2466], ["N", 0.5, 0.8333, 0.2466], ["N", 0.5, 0.3333, 0.2466], ["N", 0.6667, 0.6667, 0.2466], ["N", 0.8333, 1.0, 0.2466], ["N", 0.6667, 0.1667, 0.2466], ["N", 0.8333, 0.5, 0.2466], ["N", 0.0, 0.8333, 0.2466], ["N", 1.0, 0.3333, 0.2466], ["H", 0.3333, 1.0, 0.2694], ["H", 0.1667, 0.1667, 0.2694], ["H", 0.3333, 0.5, 0.2694], ["H", 0.5, 0.8333, 0.2694], ["H", 0.6667, 0.6667, 0.2694], ["H", 0.6667, 0.1667, 0.2694], ["H", 0.8333, 0.5, 0.2694], ["H", 0.0, 0.8333, 0.2694], ["H", 1.0, 0.3333, 0.2694], ["O", 0.3085, 0.5162, 0.9129], ["O", 0.1843, 0.242, 0.8768], ["O", 0.9803, 0.4913, 0.9595], ["O", 0.6513, 0.8168, 0.7247], ["Ta", 0.4796, 0.6625, 0.935], ["O", 0.8564, 0.6492, 0.9579], ["Lu", 0.4969, 0.664, 0.694], ["Ta", 0.5959, 0.3404, 0.8674], ["O", 0.6643, 0.8169, 0.666], ["O", 0.2301, 0.89, 0.7205], ["O", 0.8212, 0.7375, 0.8346], ["Lu", 0.8303, 0.941, 0.6953], ["O", 0.1362, 0.3952, 0.7281], ["O", 0.1421, 0.3312, 0.6689], ["O", 0.8894, 0.525, 0.8451], ["Ta", 0.2721, 0.3475, 0.7427], ["Lu", 0.0241, 0.4775, 0.7579], ["O", 0.5797, 0.6397, 0.9033], ["O", 0.4018, 0.8615, 0.8311], ["Ta", 0.3197, 0.6695, 0.8196], ["O", 0.6991, 0.3505, 0.9026], ["Ta", 0.479, 0.3698, 0.8022], ["O", 0.4713, 0.9724, 0.7611], ["O", 0.184, 0.8478, 0.9585], ["O", 0.44, 0.2889, 0.8976], ["O", 0.352, 0.4077, 0.7815], ["Lu", 0.3823, 0.45, 0.875], ["O", 0.7779, 0.0744, 0.8881], ["O", 0.3949, 0.7614, 0.7223], ["O", 0.9684, 0.4749, 0.9033], ["Lu", 0.0389, 0.9112, 0.818], ["O", 0.1752, 0.6165, 0.8497], ["O", 0.6406, 0.5444, 0.7924], ["O", 0.6967, 0.071, 0.8274], ["Ta", 0.9875, 0.3033, 0.692], ["O", 0.9349, 0.7219, 0.7834], ["O", 0.0082, 0.2111, 0.9154], ["O", 0.849, 0.1496, 0.669], ["O", 0.4728, 0.8201, 0.9107], ["Lu", 0.8239, 0.2893, 0.8197], ["O", 0.185, 0.843, 0.6662], ["O", 0.3496, 0.1916, 0.9597], ["O", 0.1672, 0.3355, 0.9626], ["O", 0.9421, 0.2709, 0.7823], ["O", 0.8649, 0.6446, 0.6696], ["Lu", 0.5662, 0.977, 0.8688], ["Lu", 0.8131, 0.0191, 0.9331], ["O", 0.3551, 0.1704, 0.6666], ["Lu", 0.2895, 0.0964, 0.8716], ["O", 0.9773, 0.3034, 0.8496], ["Lu", 0.1808, 0.0277, 0.6925], ["Ta", 0.3253, 0.8319, 0.6902], ["O", 0.1558, 0.0148, 0.9081], ["O", 0.927, 0.1343, 0.721], ["O", 0.4737, 0.0051, 0.9591], ["O", 0.9896, 0.9076, 0.7261], ["Ta", 0.9378, 0.1165, 0.7641], ["O", 0.6435, 0.8233, 0.9568], ["Lu", 0.1846, 0.1885, 0.9326], ["Lu", 0.7263, 0.9051, 0.814], ["O", 0.3341, 0.694, 0.9583], ["Ta", 0.8324, 0.4958, 0.6959], ["O", 0.382, 0.5578, 0.8362], ["Lu", 0.3847, 0.0182, 0.7997], ["Lu", 0.0072, 0.8376, 0.9292], ["O", 0.5218, 0.1488, 0.8573], ["Ta", 0.8419, 0.4952, 0.9323], ["Ta", 0.3347, 0.8562, 0.9313], ["O", 0.5103, 0.7589, 0.7908], ["O", 0.4624, 0.2244, 0.781], ["O", 0.8487, 0.8649, 0.9033], ["O", 0.1287, 0.1817, 0.7644], ["O", 0.2053, 0.6077, 0.7858], ["O", 0.405, 0.0116, 0.9042], ["O", 0.8807, 0.6419, 0.9013], ["O", 0.6583, 0.3641, 0.8239], ["O", 0.6408, 0.8169, 0.8577], ["Ta", 0.5439, 0.8586, 0.7547], ["O", 0.4849, 0.5355, 0.9613], ["O", 0.0065, 0.9932, 0.667], ["Ta", 0.0597, 0.8112, 0.7472], ["O", 0.4339, 0.488, 0.7234], ["O", 0.0756, 0.8083, 0.8577], ["O", 0.1741, 0.7395, 0.9071], ["O", 0.7264, 0.0014, 0.7675], ["O", 0.999, 0.6312, 0.7292], ["Ta", 0.7359, 0.7343, 0.8744], ["O", 0.8666, 0.4617, 0.7873], ["O", 0.6919, 0.4747, 0.72], ["O", 0.9151, 0.9671, 0.7886], ["O", 0.9956, 0.004, 0.9571], ["O", 0.4176, 0.3159, 0.8423], ["O", 0.6815, 0.3554, 0.6699], ["O", 0.8054, 0.1643, 0.9599], ["O", 0.6314, 0.5295, 0.8637], ["O", 0.476, 0.9745, 0.6712], ["O", 0.2948, 0.2166, 0.7201], ["Lu", 0.5132, 0.1979, 0.9345], ["O", 0.2464, 0.0495, 0.8271], ["Ta", 0.9755, 0.164, 0.8715], ["Ta", 0.044, 0.6399, 0.8725], ["Ta", 0.809, 0.5716, 0.8096], ["O", 0.9435, 0.0163, 0.8461], ["O", 0.9761, 0.4525, 0.6682], ["O", 0.5008, 0.5034, 0.6664], ["O", 0.3262, 0.6811, 0.6678], ["Lu", 0.4954, 0.3519, 0.6951], ["Lu", 0.1014, 0.4282, 0.9307], ["O", 0.8848, 0.366, 0.7184], ["O", 0.6855, 0.3649, 0.9593], ["O", 0.1834, 0.9105, 0.7781]]}, "definitions": "The barrier for holes is the channel's valence edge less the insulator's, and that for electrons is the insulator's conduction edge less the channel's. By our own rule, the glass's valence edge passes over one filled level for every 20 anions, which in oxides usually puts it 0.2 to 0.7 eV under the highest, and with nitrogen can put it further. Its conduction edge passes over up to as many empty levels that are spread over fewer than ten atoms.", "run_times": ["r²SCAN and HSE06 on the channel's crystal (4 atoms): 11 s on 16 vCPUs (Intel Xeon).", "melt, quench and vibrations of the glass with PET-MAD, 6 runs (96 atoms): 1,146 to 2,656 s each on 4 vCPUs (AMD EPYC, Intel Xeon).", "r²SCAN relaxation of the glass in the DFT code, 6 runs (96 atoms): 163 to 670 s each on 16 vCPUs (AMD EPYC, Intel Xeon).", "levels of the glass in the DFT code, once with HSE06 and twice with dielectric-dependent PBE0, 6 runs (96 atoms): 315 to 1,113 s each on 16 vCPUs (AMD EPYC, Intel Xeon).", "melt and quench of the insulator on the channel with PET-MAD, 10 runs (279 atoms): 763 to 3,593 s each on 16 vCPUs (AMD EPYC, Intel Xeon).", "r²SCAN relaxation of the stack in the DFT code, 10 runs (369 atoms): 353 to 608 s each on 16 vCPUs (AMD EPYC, Intel Xeon)."]}